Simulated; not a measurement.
{"formula": "PtAuSb", "space_group": "C2/m", "property": "orbital make-up of the electronic states", "method": {"name": "r²SCAN, with Löwdin's projections of the states", "program": "our DFT code", "known_error": "In our tests on 61 crystals, our DFT code and VASP agreed within 0.05 eV on a centre and 1 point on a share nine times in ten, but another choice of orbitals often changes a share by 10 to 60% of itself, and typically moves a centre by 0.1 eV, or by 0.3 for an early metal's d and 0.7 for a metal's p."}, "notes": ["Our DFT code projects the states on free atoms' orbitals, made orthogonal by Löwdin's method, and our own script averages over energy, so counts and shares are approximate.", "A shell's centre is the mean energy of the middle 80% of its filled states, over all its element's atoms, and its marks are the means around their 10% and 90% points. Its count includes its share of the bonds, so a formally empty shell has one too.", "Energies are from the Fermi level, and states are counted down to −12 eV, or −17 for Sb 5s and Sb 5p. A shell may have gaps between its marks, so its centre is a mean and needn't be a level. Weight in a distant band can pull a mark far out, and the centre too.", "Densities of states are of both spins, and are converged to about 5%, except beside narrow peaks and in dips. Those at the Fermi level are averaged over about 0.1 eV, so beside a steep edge they take in its tail.", "The rest of the states lies in shells that aren't named, such as most elements' outer s, or in no orbital, as between the atoms. Most metals' empty p shells aren't projected on, so their neighbours' counts and shares take in part of that weight.", "These states are calculated without spin–orbit coupling, which would split Au 5d, Pt 5d and Sb 5p."], "structure": {"cell": {"a": 11.326, "b": 3.86, "c": 5.809, "beta": 108.18}, "sites": [["Pt", "4i", 0.2412, 0, 0.3074], ["Au", "4i", 0.4432, 0, 0.734], ["Sb", "4i", 0.1333, 0, 0.828]], "relaxed_in": "r²SCAN", "starting_structure": "a calculated one from the Alexandria database"}, "values": {"filled_shells": {"Pt 5d": {"electrons_per_atom": 9.1, "centre_eV": -3.43, "lower_mark_eV": -5.7, "upper_mark_eV": -1.6}, "Au 5d": {"electrons_per_atom": 9.7, "centre_eV": -4.31, "lower_mark_eV": -5.8, "upper_mark_eV": -2.5}, "Sb 5s": {"electrons_per_atom": 1.8, "centre_eV": -9.53, "lower_mark_eV": -11.7, "upper_mark_eV": -2.4}, "Sb 5p": {"electrons_per_atom": 3.2, "centre_eV": -4.09, "lower_mark_eV": -7.0, "upper_mark_eV": -0.8}}, "states_at_the_fermi_level_per_eV_per_atom": 0.31, "mean_states_per_eV_per_atom_in_ranges_from_the_fermi_level": {"−1.5 to 0 eV": 0.49, "−0.3 to 0 eV": 0.36, "0 to 0.3 eV": 0.3, "0 to 1.5 eV": 0.35}, "shares_at_the_fermi_level_percent": {"Sb 5p": 37, "Pt 5d": 25, "Au 5d": 10, "Sb 5s": 6, "the rest": 23}, "states_at_the_fermi_level_per_eV_per_atom_of_its_element": {"Pt 5d": 0.23, "Au 5d": 0.089, "Sb 5s": 0.054, "Sb 5p": 0.34}}, "ground_state": {"method": "r²SCAN", "program": "our DFT code", "energy_above_hull_meV_per_atom": 112, "magnetic_order": "none"}, "notes_on_the_results": {"notes": ["Within 1.5 eV of the Fermi level the density of states, per eV and atom and averaged over about 0.1 eV, is highest (0.69) at the lower end of that range. Within 1.5 eV of the Fermi level it is lowest (0.30) at +0.15 eV."]}, "run_times": {"this_property": ["Our DFT code, r²SCAN single point with density of states (6 atoms, 700 k-points, 3,888-point k-mesh for the density of states): 52 s on 16 vCPUs (Intel Xeon)."]}}